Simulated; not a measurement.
{"formula": "C16H8S4Se4", "space_group": "P-1", "property": "band gap under pressure", "method": {"name": "r²SCAN+rVV10, from cells of slightly less and more volume with the shape and atoms relaxed, at 0 K", "program": "dft", "known_error": "In our tests of r²SCAN on nine mostly stiff crystals without moments, the gap's dE/d ln V was on average 1.0 eV from the measured one and its dE/dP 7 meV per GPa, though a soft crystal's error per GPa can be many times that."}, "notes": ["Its molecules, chains or layers are only weakly bound to one another, so the modulus, and any slope per GPa, is rough.", "The remaining notes are on the crystal's structure and ground state.", "In a crystal of molecules, the gap in r²SCAN+rVV10 was typically 35 to 45% narrower than by G₀W₀ in our tests."], "caution": "Some of these results are doubtful; see the notes after them.", "structure": {"cell": {"a": 6.21, "b": 7.888, "c": 9.637, "alpha": 97.35, "beta": 93.7, "gamma": 91.36}, "sites": [["C", "2i", 0.0329, 0.283, 0.0586], ["C", "2i", 0.0332, 0.2142, 0.9158], ["C", "2i", 0.1603, 0.7687, 0.1578], ["C", "2i", 0.1611, 0.648, 0.9078], ["C", "2i", 0.2483, 0.2087, 0.3975], ["C", "2i", 0.3421, 0.0586, 0.3501], ["C", "2i", 0.3723, 0.3547, 0.3758], ["C", "2i", 0.4404, 0.6861, 0.6875], ["H", "2i", 0.0932, 0.213, 0.4427], ["H", "2i", 0.1696, 0.2824, 0.1339], ["H", "2i", 0.1699, 0.1535, 0.8688], ["H", "2i", 0.324, 0.4853, 0.4018], ["Se", "2i", 0.2266, 0.5292, 0.7322], ["Se", "2i", 0.2313, 0.8329, 0.3529], ["S", "2i", 0.343, 0.6663, 0.0521], ["S", "2i", 0.413, 0.9042, 0.7169]], "relaxed_in": "r²SCAN+rVV10", "starting_structure": "a measured one from the Crystallography Open Database"}, "values": {"gap_slope_with_pressure_meV_per_GPa": -112, "gap_slope_with_log_volume_eV": 1.15, "least_direct_gap_slope_with_log_volume_eV": 0.87, "hydrostatic_bulk_modulus_GPa": 10.2}, "ground_state": {"method": "r²SCAN+rVV10", "program": "dft", "energy_above_hull_meV_per_atom": 318, "band_gap_eV": 2.69, "magnetic_order": "none"}, "notes_on_the_results": {"notes": ["With 2% less and more volume (steps of 0.02 in ln V), and the shape and atoms relaxed, the pressure changes by +0.22 and −0.19 GPa, which is a bulk modulus of 10.2 GPa. Each 1% of volume changes a by 0.57%, b by 0.30% and c by 0.15%, and the angles too.", "The r²SCAN+rVV10 gap changes by −23 meV when squeezed and by +23 meV when stretched, so dE/d ln V is 1.15 eV and dE/dP is −112.3 meV per GPa.", "The least direct gap changes by −17 meV when squeezed and by +17 meV when stretched, so its dE/d ln V is 0.87 eV and its dE/dP is −85.1 meV per GPa.", "A slope of under 1 eV in the volume is within the method's error, so even its sign is unsure."]}, "run_times": {"this_property": ["r²SCAN+rVV10 relaxation in a fixed cell, 11 runs (32 atoms, 90 k-points): from 25 s (1 step) to 2.0 min (7 steps) on 16 vCPUs, summing to 12 min.", "r²SCAN+rVV10 single point with band energies, 3 runs (32 atoms, 24 k-points, bands at 54 k-points): 10 to 23 s each on 16 vCPUs, summing to 46 s.", "Together these used 3.5 vCPU-hours."]}}